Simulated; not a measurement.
{"property": "hyperfine couplings of a paramagnetic defect, as ESR and ENDOR would see them", "host": "wurtzite GaN", "formula": "GaN", "defect": "Fe on a site of Ga next to a vacancy of N", "symbol": "Fe_Ga–v_N", "charge": -1, "spin_S": "3/2", "method": "HSE06 in the plane-wave PAW program VASP 6.6.1 (a patched build), in a supercell at a fixed spin. The starting structure and the spin came from an earlier search over sites, shapes and spins, in r²SCAN and HSE06 in our DFT code.", "no_result": "Its calculation didn't finish. So it has no couplings here, which says nothing of the real defect's.", "run_times": ["an HSE06 relaxation and hyperfine couplings in VASP, with no result as it passed its time limit: 60,004 s on 32 vCPUs (AMD EPYC)."]}